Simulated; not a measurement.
{"formula": "SrLuCuSe3", "space_group": "Cmcm", "property": "infrared spectrum", "method": {"name": "r²SCAN, from the harmonic vibrations at Γ and the Born charges", "program": "dft", "known_error": "In our tests of r²SCAN on 200 measured infrared and Raman lines of 41 crystals, half of the frequencies were within 1.6% and nine in ten within 7%, soft ones worst, but no intensity was compared with a measurement."}, "notes": ["By symmetry, the optical modes are 5Ag + 4B1g + B2g + 5B3g, seen in Raman spectra alone; 6B1u + 6B2u + 4B3u, seen in infrared spectra alone; and 2Au, seen in neither.", "Only a few kinds of bond are examined in naming a mode's motion, so it may also stretch others.", "The lines are at their harmonic, transverse frequencies. Stability away from Γ wasn't calculated. Intensities are areas, averaged over directions and for a mole of the formula as it's written. A relative one has the largest as 100, and is null where symmetry forbids the line. Brackets give the direction of the field that is absorbed. Only the main shares of the kinetic energy are given.", "The remaining notes are on the crystal's structure and ground state.", "r²SCAN puts Cu's and Ag's filled d levels too high, so such a compound's gap is typically 0.6 to 1.1 eV too narrow, and can close."], "structure": {"cell": {"a": 4.045, "b": 13.523, "c": 10.428}, "sites": [["Sr", "4c", 0, 0.2486, 0.25], ["Lu", "4a", 0, 0, 0], ["Cu", "4c", 0, 0.5288, 0.25], ["Se", "4c", 0, 0.923, 0.25], ["Se", "8f", 0, 0.3633, 0.563]], "relaxed_in": "r²SCAN", "starting_structure": "a calculated one from the Materials Project"}, "values": {"infrared_active_lines": 16, "strongest_line_cm-1": 134, "its_intensity_km_per_mol": 360, "total_intensity_km_per_mol": 1142, "highest_polar_longitudinal_frequency_cm-1": 206, "lines": [{"frequency_cm-1": 45, "symmetry": "B1u (∥ c)", "relative_intensity": 3, "raman_active": false, "kinetic_energy": "Lu 39%, Sr 31%, Se 28%"}, {"frequency_cm-1": 52, "symmetry": "Au", "relative_intensity": null, "raman_active": false, "kinetic_energy": "Lu 70%, Se 30%"}, {"frequency_cm-1": 60, "symmetry": "B1g", "relative_intensity": null, "raman_active": true, "kinetic_energy": "Cu 49%, Se 30%, Sr 21%"}, {"frequency_cm-1": 66, "symmetry": "B3u (∥ a)", "relative_intensity": 1, "raman_active": false, "kinetic_energy": "Cu 45%, Lu 30%, Se 21%"}, {"frequency_cm-1": 68, "symmetry": "Ag", "relative_intensity": null, "raman_active": true, "kinetic_energy": "Se 39%, Cu 36%, Sr 24%"}, {"frequency_cm-1": 72, "symmetry": "B3g", "relative_intensity": null, "raman_active": true, "kinetic_energy": "Sr 50%, Se 36%"}, {"frequency_cm-1": 82, "symmetry": "B1u (∥ c)", "relative_intensity": 7, "raman_active": false, "kinetic_energy": "Lu 36%, Se 33%, Cu 30%"}, {"frequency_cm-1": 91, "symmetry": "B3g", "relative_intensity": null, "raman_active": true, "kinetic_energy": "Cu 45%, Sr 36%, Se 18%"}, {"frequency_cm-1": 91, "symmetry": "B2u (∥ b)", "relative_intensity": 4, "raman_active": false, "kinetic_energy": "Cu 38%, Se 33%, Lu 28%"}, {"frequency_cm-1": 94, "symmetry": "B1g", "relative_intensity": null, "raman_active": true, "kinetic_energy": "Sr 59%, Cu 26%"}, {"frequency_cm-1": 94, "symmetry": "B1u (∥ c)", "relative_intensity": 19, "raman_active": false, "kinetic_energy": "Sr 51%, Lu 29%, Se 15%"}, {"frequency_cm-1": 98, "symmetry": "B3u (∥ a)", "relative_intensity": 0, "raman_active": false, "kinetic_energy": "Sr 58%, Cu 19%, Lu 18%"}, {"frequency_cm-1": 107, "symmetry": "Ag", "relative_intensity": null, "raman_active": true, "kinetic_energy": "Sr 66%, Se 17%, Cu 17%"}, {"frequency_cm-1": 112, "symmetry": "B2u (∥ b)", "relative_intensity": 9, "raman_active": false, "kinetic_energy": "Lu 69%"}, {"frequency_cm-1": 118, "symmetry": "B2u (∥ b)", "relative_intensity": 34, "raman_active": false, "kinetic_energy": "Sr 66%, Lu 20%"}, {"frequency_cm-1": 126, "symmetry": "Au", "relative_intensity": null, "raman_active": false, "kinetic_energy": "Se 70%, Lu 30%"}, {"frequency_cm-1": 131, "symmetry": "B2g", "relative_intensity": null, "raman_active": true, "kinetic_energy": "Se 100%"}, {"frequency_cm-1": 134, "symmetry": "B3u (∥ a)", "relative_intensity": 100, "raman_active": false, "kinetic_energy": "Se 60%, Lu 20%, Sr 20%"}, {"frequency_cm-1": 139, "symmetry": "B1g", "relative_intensity": null, "raman_active": true, "kinetic_energy": "Se 84%, Sr 16%"}, {"frequency_cm-1": 142, "symmetry": "B1u (∥ c)", "relative_intensity": 71, "raman_active": false, "kinetic_energy": "Se 53%, Lu 33%"}, {"frequency_cm-1": 149, "symmetry": "B3g", "relative_intensity": null, "raman_active": true, "kinetic_energy": "Se 89%"}, {"frequency_cm-1": 163, "symmetry": "B1u (∥ c)", "relative_intensity": 14, "raman_active": false, "kinetic_energy": "Se 69%, Lu 27%"}, {"frequency_cm-1": 165, "symmetry": "B1g", "relative_intensity": null, "raman_active": true, "kinetic_energy": "Se 71%, Cu 25%", "motion": "stretches Cu–Se"}, {"frequency_cm-1": 166, "symmetry": "Ag", "relative_intensity": null, "raman_active": true, "kinetic_energy": "Se 87%"}, {"frequency_cm-1": 167, "symmetry": "B3u (∥ a)", "relative_intensity": 12, "raman_active": false, "kinetic_energy": "Se 72%, Cu 25%", "motion": "stretches Cu–Se"}, {"frequency_cm-1": 168, "symmetry": "B2u (∥ b)", "relative_intensity": 36, "raman_active": false, "kinetic_energy": "Se 75%, Lu 20%"}, {"frequency_cm-1": 170, "symmetry": "Ag", "relative_intensity": null, "raman_active": true, "kinetic_energy": "Se 69%, Cu 31%", "motion": "stretches Cu–Se"}, {"frequency_cm-1": 174, "symmetry": "B2u (∥ b)", "relative_intensity": 3, "raman_active": false, "kinetic_energy": "Se 73%, Lu 22%"}, {"frequency_cm-1": 184, "symmetry": "B3g", "relative_intensity": null, "raman_active": true, "kinetic_energy": "Se 86%"}, {"frequency_cm-1": 186, "symmetry": "B1u (∥ c)", "relative_intensity": 0, "raman_active": false, "kinetic_energy": "Se 61%, Cu 33%", "motion": "stretches Cu–Se"}, {"frequency_cm-1": 186, "symmetry": "Ag", "relative_intensity": null, "raman_active": true, "kinetic_energy": "Se 87%", "motion": "stretches Cu–Se"}, {"frequency_cm-1": 188, "symmetry": "B2u (∥ b)", "relative_intensity": 4, "raman_active": false, "kinetic_energy": "Se 54%, Cu 34%", "motion": "stretches Cu–Se"}, {"frequency_cm-1": 188, "symmetry": "B3g", "relative_intensity": null, "raman_active": true, "kinetic_energy": "Se 71%, Cu 29%", "motion": "stretches Cu–Se"}]}, "ground_state": {"method": "r²SCAN", "program": "dft", "energy_above_hull_meV_per_atom": 0, "magnetic_order": "none"}, "notes_on_the_results": {"notes": ["The Born charges, as means over directions and each element's atoms, are 2.83 for Sr, 3.67 for Lu, 0.46 for Cu and −2.32 for Se. A line's dipole needn't follow from the mean Born charges, since their principal values run from 2.28 to 4.40 for Lu and from −3.00 to −1.85 for Se."]}, "run_times": {"this_property": ["r²SCAN DFPT Γ-point phonons, permittivity and Born charges with their ground state (12 atoms, 81 k-points, further k-points of its own for the field's response): 2.7 min on 16 vCPUs (AMD EPYC)."]}}